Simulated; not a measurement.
{"formula": "Cd5(BO3)3Cl", "space_group": "Cm", "property": "piezoelectric response", "method": {"name": "r²SCAN, from the Berry phases and stresses of strained cells, the Born charges and the vibrations at Γ, at 0 K", "program": "dft", "known_error": "In our tests of r²SCAN on three crystals like wurtzite, d₃₃ was 2 to 20% from the measured one, and a soft crystal's coefficients, or those whose electrons' and atoms' parts largely cancel, can be much further off."}, "notes": ["The coefficients are the independent ones of one domain, in Voigt's notation, with x along a and y in the plane of a and b. e is for a held strain, and d for a free crystal. Both change sign in the inverted crystal.", "The remaining notes are on the crystal's structure and ground state.", "The gap of an oxide of Zn, Cd, In or tetravalent Sn in r²SCAN is often half the real one."], "structure": {"cell": {"a": 8.208, "b": 16.065, "c": 3.487, "beta": 99.17}, "sites": [["Cd", "2a", 0, 0, 0], ["Cd", "4b", 0.0722, 0.3716, 0.2532], ["Cd", "4b", 0.1982, 0.1755, 0.6018], ["B", "2a", 0.332, 0, 0.6603], ["B", "4b", 0.3796, 0.3012, 0.0217], ["O", "2a", 0.1619, 0, 0.564], ["O", "4b", 0.0181, 0.1479, 0.0365], ["O", "4b", 0.2271, 0.3202, 0.8112], ["O", "4b", 0.3892, 0.2278, 0.2287], ["O", "4b", 0.4101, 0.076, 0.7047], ["Cl", "2a", 0.7615, 0, 0.3975]], "relaxed_in": "r²SCAN", "starting_structure": "a measured one from the Crystallography Open Database"}, "values": {"largest_longitudinal_e_C_per_m2": 0.81, "largest_longitudinal_d_pC_per_N": 18.9, "largest_shear_d_pC_per_N": 31.0, "size_of_hydrostatic_d_pC_per_N": 8.3, "largest_longitudinal_g_mV_m_per_N": 115, "largest_thickness_coupling_k2_percent": 2.5, "largest_shear_thickness_coupling_k2_percent": 12.5, "largest_clamped_film_e31f_C_per_m2": 1.63, "largest_harvesting_figure_GPa": 20.2, "e_C_per_m2": {"e11": 0.45, "e12": 0.67, "e13": -0.08, "e15": -0.05, "e24": 0.15, "e26": 0.32, "e31": 0.64, "e32": 1.25, "e33": -0.28, "e35": -0.23}, "d_pC_per_N": {"d11": 3.9, "d12": 8.0, "d13": -7.8, "d15": -4.5, "d24": 5.2, "d26": 6.9, "d31": 6.7, "d32": 16.3, "d33": -15.8, "d35": -12.3}, "elastic_constants_GPa": {"C11": 180, "C12": 77.4, "C13": 103, "C22": 139, "C23": 89.7, "C33": 150, "C44": 22.7, "C55": 31.2, "C66": 42.1, "C15": 15.5, "C25": 8.9, "C35": 5.8, "C46": 4.8}}, "ground_state": {"method": "r²SCAN", "program": "dft", "energy_above_hull_meV_per_atom": 4, "magnetic_order": "none"}, "notes_on_the_results": {"notes": ["The longitudinal e is largest in size along (x, y, z) = (0.54, 0.78, 0.33), at +0.81 C/m². Of that, −0.24 comes from the electrons with the atoms held, and +1.05 from the atoms' shifts.", "A plate's most nearly longitudinal thickness vibration has a coupling k² of up to 2.5%, with the plate's normal along (x, y, z) = (0.52, 0.79, 0.32). Along it, the static permittivity with the cell held is 16.5, and the stiffness against stretching is 162 GPa. A shear thickness vibration's k² is up to 12.5%, with the normal along (x, y, z) = (0.34, 0.54, 0.77). Its motion is along (x, y, z) = (0.04, 0.81, −0.58), with an e of 0.75 C/m² in size and a stiffness at zero field of 28.4 GPa. The static permittivity along that normal is 15.7.", "In a film that its substrate holds in the plane, the transverse coefficient e₃₁,f, which is the charge on its faces for a stretch in the plane, is up to 1.63 C/m² in size, with the film's normal along (x, y, z) = (0.48, 0.00, 0.88). With that normal, e₃₁,f is +1.63 C/m² for a stretch along (x, y, z) = (0.00, 1.00, 0.00), against +0.86 for one across that. Of the +1.63, −0.33 comes from the electrons with the atoms held, and +1.96 from the atoms' shifts. The harvesting figure e₃₁,f²/ε is up to 20.2 GPa, with the normal along (x, y, z) = (0.41, 0.00, 0.91), where the film's relative permittivity is 14.8.", "In size, the largest longitudinal d is 18.9 pC/N, along (x, y, z) = (0.29, 0.00, 0.96). The largest voltage coefficient g of a plate with electrodes on its faces, which is d over the free crystal's permittivity, both along its normal, is 115 mV m/N, along (x, y, z) = (0.22, 0.00, 0.97). The largest shear coefficient of any cut is 31.0 pC/N in size, with the field along (x, y, z) = (0.43, 0.53, 0.73), and the shear in a plane that contains the field. The hydrostatic coefficient, which is the polarisation that an equal pressure on all sides gives, is 8.3 pC/N in size."]}, "run_times": {"this_property": ["r²SCAN DFPT Γ-point phonons, permittivity and Born charges with their ground state (18 atoms, 81 k-points, further k-points of its own for the field's response): 64 s on 16 vCPUs (AMD EPYC).", "r²SCAN single point with Berry-phase polarisation, 9 runs (18 atoms, 63 k-points): 18 to 37 s each on 4 vCPUs, summing to 4.1 min.", "Together these used 33 vCPU-minutes."]}}